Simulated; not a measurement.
{"what": "The passage of one Br atom through graphene with a six-atom hole (one ring) whose 6 rim atoms are replaced by O.", "series": ["Non-metal atoms through graphene with a six-atom hole (one ring) whose 6 rim atoms are replaced by O (the atom changes)", "Br atoms through openings in graphene (the opening changes)"], "method": "Plane-wave PAW DFT in VASP 6.6.1, with Gaussian smearing of 0.05 eV, and a correction of the energy for the cell's dipole. Structures, and every value that names no other method, are from r²SCAN+rVV10 on a shifted 2×2 k-mesh, at its own lattice constant. Structures, paths and vibrations are on quicker settings (450 eV, coarser grids and softer datasets), and the values under energies are single points at 500 eV. At each minimum and top the next lower total moment was tried too. So was the next higher, if the free guest and the empty sheet have that much, if moments were opposed, or if the gap for turning a spin was under 1.2 eV. Where a low-lying state had two or more unpaired electrons on separate atoms, one start with those opposed was tried as well. The values of HSE06+D3(BJ), rev-vdW-DF2, RPBE+D3(0) are single points at those structures, from r²SCAN+rVV10's lowest spin state and any of another total within 0.4 eV, and not their own minima or saddles. D3 is added by the library dftd3, with no three-body term. Each value under energies includes the change that r²SCAN+rVV10 gave on a shifted 4×4 k-mesh. The periodic cell is neutral, with one guest, and the sheet free-standing, with no substrate or field. Spin is collinear, with no spin–orbit coupling. Energies are static, with no zero-point or thermal terms, except where they say so.", "search": "The learned potential PET-MAD-S 1.6 proposed the structures: it dropped the atom on up to ten spots of each face (or of one, where they're alike) and put it at 16 random places in the sheet, all within 3.4 Å of the defect's middle, and relaxed 1 way through, of which 1 had its minima relaxed in DFT. The minima and tops given here were then relaxed in r²SCAN+rVV10, with every atom free and the cell fixed, by our own optimiser. A hop's images were roughly relaxed across it, each with a spring to its proposed place, and its saddle was then converged with no spring. A saddle's order was tested only in the guest's own vibrations. The atom was also dropped into the widest channel in r²SCAN+rVV10 itself, and straight over the potential's best landing if that lay within the sheet and no other drop had reached it. The potential disfavours an unbonded atom, so DFT also tried it in the widest straight channel, which promised no lower way. The path is the lowest over all those hops, which may be joined through copies by symmetry. Hops that looked far lower than the highest weren't climbed. No path was tried on which the atom stays behind in place of one of the sheet's, or carries one away, so a lower route may exist.", "lab_check": "This kind missed its only measured barrier: r²SCAN+rVV10 gives 4.2 eV for H through flat graphene, four times the 1.0 eV that one lab infers for it (Sun et al., arXiv:1912.09220), perhaps of another process. H's binding to graphene is within 3% of a value inferred from its lifetime on graphite, and Si's bond in graphene's vacancy within 4% of its imaged length. Six of seven observed sites or moments are right. The exception is H on h-BN, which is seen on B in a thin film, and here rests unbonded. Nothing is checked for the chalcogenides, or for a barrier at a defect.", "known_errors": "The search can miss a lower path or minimum. Two random cases that were searched again, harder and from another seed, gave the same within 1 meV, which is too few to say how often. The cell's size is still untested for atoms. The other functionals are at the main one's lattice constant, so part of their spread is strain. In graphene and h-BN, RPBE gains about 0.8 eV for each Å by which the sheet's bonds lengthen in all, which can be most of a low barrier, and rev-vdW-DF2 a third of that. ", "definitions": "A minimum counts if the guest has pulled none of the sheet's atoms from its place and lies within 4.2 Å of the defect's axis, or else only where no other was found. A landing is the lowest such one that an atom dropped from that side relaxed into, which can lie within the sheet, or any lower one on the paths at over 0.5 Å from the middle on that side, if the way from there has the same top. A barrier is the path's top over that landing, so it leaves out the energy to get away again afterwards. The binding energy is the free atom's and the empty sheet's, less that of the deepest minimum that counts, which needn't lie on the path. A height is over the sheet's middle plane, as that lies about the atom. ", "empty_sheet": {"cell": "C60O6", "lattice_constant_A": 2.456, "faces_are_alike": true, "widest_straight_channel_radius_to_the_nuclei_A": 2.82, "buckling_A": 0.0, "cell_moment_muB": 0, "about": "It was relaxed from the lowest form that an earlier search, in our DFT code, had found from starts near the plain cut. One whose atoms have hopped to other sites could be lower.", "largest_move_as_the_opening_relaxed_A": 0.04}, "free_atom_moment_muB": {"r²SCAN+rVV10": 1.0, "HSE06+D3(BJ)": 1.0, "rev-vdW-DF2": 1.0, "RPBE+D3(0)": 1.0}, "outcome": "In r²SCAN+rVV10 the top lies 0.4 eV over the free atom, so a landed atom leaves the sheet more easily than it passes, unless leaving has as high a barrier, which wasn't calculated.", "energies": {"barrier_from_above_eV": {"r²SCAN+rVV10": 1.32, "HSE06+D3(BJ)": 1.19, "rev-vdW-DF2": 1.4, "RPBE+D3(0)": 1.58}, "binding_energy_eV": {"r²SCAN+rVV10": 0.92, "HSE06+D3(BJ)": 0.75, "rev-vdW-DF2": 1.01, "RPBE+D3(0)": 0.91}, "top_over_the_free_atom_eV": {"r²SCAN+rVV10": 0.4, "HSE06+D3(BJ)": 0.44, "rev-vdW-DF2": 0.39, "RPBE+D3(0)": 0.67}, "deepest_minimum_over_half_a_molecule_of_Br₂_eV": {"r²SCAN+rVV10": 0.24, "HSE06+D3(BJ)": 0.4, "rev-vdW-DF2": 0.23, "RPBE+D3(0)": 0.2}, "top_over_half_a_molecule_of_Br₂_eV": {"r²SCAN+rVV10": 1.56, "HSE06+D3(BJ)": 1.59, "rev-vdW-DF2": 1.63, "RPBE+D3(0)": 1.78}, "deepest_minimum_over_an_adatom_on_the_perfect_sheet_eV": {"r²SCAN+rVV10": -0.18, "HSE06+D3(BJ)": -0.16, "rev-vdW-DF2": -0.14, "RPBE+D3(0)": -0.11}, "top_over_an_adatom_on_the_perfect_sheet_eV": {"r²SCAN+rVV10": 1.14, "HSE06+D3(BJ)": 1.03, "rev-vdW-DF2": 1.25, "RPBE+D3(0)": 1.47}}, "agreement": {"barrier_from_above": "The 4 functionals span 0.39 eV (30% of r²SCAN+rVV10's value), and agree on the sign.", "binding_energy": "The 4 functionals span 0.26 eV (28% of r²SCAN+rVV10's value), and agree on the sign.", "top_over_the_free_atom": "The 4 functionals span 0.28 eV (70% of r²SCAN+rVV10's value), and agree on the sign."}, "the_guest's_vibrations_per_cm": {"about": "Harmonic, and negative where imaginary. The sheet is held still, so the top's lowest, which is taken as the one along the path, can be real. Those under about 100, or 200 for H, are within the noise.", "at_the_landing_from_above": [31, 32, 83], "at_the_top": [-65, 119, 135]}, "what_zero_point_energy_would_add_to_the_barrier_eV": 0.0, "rates": {"about": "Passages a second of an atom at the upper landing, by harmonic transition-state theory with no tunnelling: the prefactor times exp(−barrier/kT). The prefactor has only the guest's own vibrations and zero-point energy, with the sheet held still and soft or imaginary modes taken as at least 50 cm⁻¹, so it's rough, by a factor of ten or more. It leaves out getting away on the far side, and the atom's leaving, pairing or etching the sheet by easier ways.", "at_25_C": {"log10_of_the_prefactor_per_s": 11.6, "log10_of_the_rate_per_s": {"r²SCAN+rVV10": -10.7, "HSE06+D3(BJ)": -8.5, "rev-vdW-DF2": -12.1, "RPBE+D3(0)": -15.1}, "spread_in_decades": 6.6}, "at_400_C": {"log10_of_the_prefactor_per_s": 11.6, "log10_of_the_rate_per_s": {"r²SCAN+rVV10": 1.7, "HSE06+D3(BJ)": 2.7, "rev-vdW-DF2": 1.1, "RPBE+D3(0)": -0.2}, "spread_in_decades": 2.9}}, "landing_from_above": {"height_A": 2.86, "nearest_neighbours_A": {"C": [2.92, 2.94]}, "moment_in_the_guest's_paw_sphere_muB": 0.29, "guest_bader_charge_e": -0.48, "largest_move_of_a_sheet_atom_A": 0.05, "cell_moment_muB": {"r²SCAN+rVV10": 1.0, "HSE06+D3(BJ)": 1.0, "rev-vdW-DF2": 1.0, "RPBE+D3(0)": 1.0}}, "top_of_the_path": {"height_A": 0.0, "nearest_neighbours_A": {"O": [2.84, 2.84, 2.85, 2.85, 2.87, 2.87]}, "moment_in_the_guest's_paw_sphere_muB": 0.61, "guest_bader_charge_e": -0.08, "largest_move_of_a_sheet_atom_A": 0.04, "cell_moment_muB": {"r²SCAN+rVV10": 0.91, "HSE06+D3(BJ)": 1.0, "rev-vdW-DF2": 0.83, "RPBE+D3(0)": 0.83}, "energy_of_deforming_the_sheet_alone_eV": 0.04}, "held_in_the_widest_channel": {"about": "In r²SCAN+rVV10 on the quicker settings, with the atom held at the height at which that is narrowest, and all else roughly relaxed on a spring. It needn't be a minimum or a saddle.", "over_the_free_atom_eV": 0.37}, "path": {"about": "From above to below, in r²SCAN+rVV10 on the quicker settings and the coarser mesh. Energies count from the landing from above, and the images' include the smearing's entropy. Images are only roughly relaxed, on springs, and can lie a few per cent over a saddle. Of two humps in a hop that mirror each other only one was climbed.", "steps": [{"minimum_eV": 0.0, "height_A": 2.86, "nearest_neighbours_A": {"C": [2.92, 2.94]}}, {"hop": "climbed", "top_eV": 1.28, "images_height_A": [2.86, 2.75, 2.72, 2.79, 2.8, 2.75, 2.45, 2.21, 1.89, 1.22, 0.62, -0.0, -0.56, -1.16, -1.82, -2.17, -2.43, -2.7, -2.82, -2.77, -2.71, -2.75, -2.86], "images_eV": [0.0, 0.02, 0.06, 0.14, 0.28, 0.3, 0.31, 0.32, 0.37, 0.65, 1.03, 1.28, 1.07, 0.69, 0.39, 0.32, 0.31, 0.3, 0.29, 0.14, 0.06, 0.02, 0.0], "images_cell_moment_muB": [1.0, 1.0, 1.0, 1.0, 1.0, 1.0, 1.0, 1.0, 1.0, 1.0, 1.0, 0.9, 1.0, 1.0, 1.0, 1.0, 1.0, 1.0, 1.0, 1.0, 1.0, 1.0, 1.0]}, {"minimum_eV": 0.0, "height_A": -2.86, "nearest_neighbours_A": {"C": [2.92, 2.94]}}], "crosses_this_far_from_the_axis_A": 0.0}, "structures": {"about": "Cartesian positions in Å, from r²SCAN+rVV10, of the guest and then of 24 of the sheet's atoms about its way.", "cell": [[14.737, 0.0, 0.0], [-7.368, 12.762, 0.0], [0.0, 0.0, 14.0]], "empty": ["C -1.21 3.51 0.00", "O 0.00 2.82 0.00", "C 2.43 -2.81 0.00", "C 3.66 -3.53 0.00", "O 2.45 -1.41 0.00", "O 2.45 1.41 0.00", "C 3.65 0.70 0.00", "C 1.21 3.51 0.00", "C 2.43 2.81 0.00", "C 1.23 4.94 0.00", "C 3.65 -0.70 0.00", "C 3.66 3.53 0.00", "C -3.66 -3.53 0.00", "C -3.65 0.70 0.00", "C -1.23 -4.94 0.00", "C -2.43 -2.81 0.00", "C -1.21 -3.51 0.00", "C -3.65 -0.70 0.00", "O -2.45 -1.41 0.00", "O -2.45 1.41 0.00", "C -3.66 3.53 0.00", "C -2.43 2.81 0.00", "O 0.00 -2.82 0.00", "C 1.21 -3.51 0.00"], "landing_from_above": ["Br 1.81 -3.21 2.86", "C -1.21 3.51 0.00", "O 0.00 2.83 0.00", "C 2.44 -2.80 0.02", "C 3.66 -3.53 -0.01", "O 2.45 -1.43 -0.04", "O 2.44 1.41 0.00", "C 3.64 0.70 0.00", "C 1.21 3.51 0.00", "C 2.43 2.80 0.00", "C 1.23 4.94 0.00", "C 3.65 -0.71 0.00", "C 3.66 3.53 0.01", "C -3.66 -3.53 0.01", "C -3.64 0.71 0.00", "C -1.23 -4.94 0.00", "C -2.43 -2.80 0.00", "C -1.21 -3.51 -0.01", "C -3.64 -0.70 0.00", "O -2.44 -1.41 -0.01", "O -2.45 1.42 0.00", "C -3.66 3.54 0.00", "C -2.44 2.81 0.00", "O 0.01 -2.84 -0.05", "C 1.20 -3.51 0.02"], "top_of_the_path": ["Br 0.00 0.00 0.00", "C -1.22 3.52 0.00", "O 0.00 2.85 0.00", "C 2.44 -2.82 0.00", "C 3.67 -3.54 0.00", "O 2.48 -1.43 0.00", "O 2.46 1.42 0.00", "C 3.65 0.70 0.00", "C 1.22 3.52 0.00", "C 2.43 2.81 0.00", "C 1.23 4.94 0.00", "C 3.66 -0.71 0.00", "C 3.66 3.54 0.00", "C -3.66 -3.54 0.00", "C -3.66 0.71 0.00", "C -1.23 -4.94 0.00", "C -2.43 -2.81 0.00", "C -1.22 -3.52 0.00", "C -3.65 -0.70 0.00", "O -2.46 -1.42 0.00", "O -2.48 1.43 0.00", "C -3.67 3.54 0.00", "C -2.44 2.82 0.00", "O 0.00 -2.85 0.00", "C 1.22 -3.52 0.00"]}, "run_times": ["r²SCAN+rVV10 relaxations of the perfect sheet's unit in VASP, at eight lattice constants (2 atoms): 292 s on 8 vCPUs (AMD EPYC).", "r²SCAN+rVV10 relaxation in VASP, with any trials of other spin states, 9 runs (66 to 67 atoms): 537 to 19,668 s each on 16 vCPUs (AMD EPYC, Intel Xeon).", "a search for resting places and paths, by the learned potential PET-MAD-S 1.6 (67 atoms): 285 s on 8 vCPUs (AMD EPYC).", "r²SCAN+rVV10 relaxation of one image across its path, in VASP, 22 runs (67 atoms): 981 to 7,630 s each on 16 vCPUs (AMD EPYC, Intel Xeon).", "r²SCAN+rVV10 search for a saddle in VASP, with the guest's vibrations and any trials of other spin states there (67 atoms): 2,836 s on 16 vCPUs (AMD EPYC).", "single points in VASP, with any trials of other spin states, by r²SCAN+rVV10, rev-vdW-DF2, RPBE+D3(0), 3 runs (66 to 67 atoms): 2,959 to 15,952 s each on 16 vCPUs (AMD EPYC).", "single points in VASP, with any trials of other spin states, by r²SCAN+rVV10, HSE06+D3(BJ), 3 runs (66 to 67 atoms): 1,606 to 9,886 s each on 32 vCPUs (AMD EPYC).", "single points in VASP, with any trials of other spin states, by r²SCAN+rVV10 (66 atoms): 344 s on 16 vCPUs (AMD EPYC).", "the guest's vibrations by finite differences, in r²SCAN+rVV10, in VASP (67 atoms): 1,208 s on 16 vCPUs (AMD EPYC).", "single points in VASP, with any trials of other spin states, by r²SCAN+rVV10, rev-vdW-DF2, RPBE+D3(0), 2 runs (1 to 2 atoms): 169 to 364 s each on 8 vCPUs (AMD EPYC).", "single points in VASP, with any trials of other spin states, by r²SCAN+rVV10, HSE06+D3(BJ), 2 runs (1 to 2 atoms): 125 to 276 s each on 8 vCPUs (AMD EPYC).", "single points in VASP, with any trials of other spin states, by r²SCAN+rVV10 (1 atoms): 458 s on 8 vCPUs (AMD EPYC).", "r²SCAN+rVV10 relaxation in VASP, with any trials of other spin states (2 atoms): 178 s on 8 vCPUs (AMD EPYC)."]}